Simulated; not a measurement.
{"formula": "ScTi2Cu6", "space_group": "R-3m", "property": "Bader charges", "method": {"name": "r²SCAN, with Bader's analysis of the density", "program": "our DFT code", "known_error": "In our tests on over 100 crystals, our DFT code's and VASP's mean charges of an element differed by 0.01 e in the median, and by about 0.3 e at most, in perchlorates, where our DFT code's match a calculation with all the electrons."}, "notes": ["A Bader charge is not an oxidation state: in a salt it's usually smaller, and in an alloy it also counts how the atoms share the space.", "Our own script averages the atoms' charges, and gives any maximum of the density on a bond between two like atoms of a non-metal or metalloid to those atoms.", "Electrons between the atoms, as in an electride, count as an atom's unless the density has a maximum there.", "The remaining notes are on the crystal's structure and ground state.", "r²SCAN can give a metal moments that are too large, or that the real one lacks, and can choose the wrong order."], "structure": {"cell": {"a": 7.324, "c": 7.952}, "sites": [["Sc", "3a", 0, 0, 0], ["Ti", "6c", 0, 0, 0.3443], ["Cu", "18g", 0.3333, 0, 0.5]], "relaxed_in": "r²SCAN", "starting_structure": "a calculated one from the Alexandria database"}, "values": {"mean_charges_e": {"Sc": 1.47, "Ti": 1.19, "Cu": -0.64}, "mean_basin_volumes_Å3": {"Sc": 10.4, "Ti": 11.0, "Cu": 15.1}}, "ground_state": {"method": "r²SCAN", "program": "our DFT code", "energy_above_hull_meV_per_atom": 76, "magnetic_order": "antiferromagnetic"}, "run_times": {"this_property": ["Our DFT code, r²SCAN single point with Bader charges (18 atoms, 500 k-points, spin-polarised): 48 s on 16 vCPUs (Intel Xeon)."]}}